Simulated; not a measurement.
{"formula": "Sc2AuAl3", "space_group": "R-3m", "property": "optical response and colour of a metal", "method": {"name": "r²SCAN", "program": "dft", "known_error": "In our tests on 21 metals, its reflectance near 633 nm missed the measured one by 4 percentage points in the median, but by 19 to 28 in copper, TiN and AuAl₂, and in an earlier test by 38 in VN."}, "notes": ["The spectrum is that of independent particles, without local fields or spin–orbit coupling. The free electrons' damping isn't calculated, but taken as 0.1 eV. The transitions between bands are smeared by 0.1 eV, and their lifetimes, which would smooth peaks and dips, are left out.", "A reflectance is a flat surface's at normal incidence, and the colour is that of its mirror reflection in daylight. They and ε are means over polarisations. The film is free-standing and has that mean ε, and the sunlight is AM1.5G. The sphere is far smaller than the wavelength, and a value for a range is a mean over photon energy. The dip is the lowest clear local minimum from 390 to 750 nm, and its place is only rough.", "These are the figures of the magnetic order that is given, and can change much with that order. The plasma energy and colour can be far off if the moments are false.", "The lowest plasmon is taken as the first energy at which ε₁ rises through zero with an ε₂ under 2, or under 5 if that zero is sharp. The strongest peak of energy loss can lie far higher. Over 8 eV ε₁ often grazes zero, so the plasmon can be many eV wide, and another zero could have counted. Its energy hasn't been tested against measurement."], "caution": "The crystal's structure or ground state is in some doubt; see the notes after the results.", "values": {"unscreened_plasma_energy_of_free_electrons_eV": 4.82, "least_unscreened_plasma_energy_over_polarisations_eV": 4.65, "polarisation_of_plasmon_and_onset": "none, as they are those of the mean ε", "lowest_plasmon_eV": 15.09, "interband_onset_eV": null, "reflectance_percent": {"450 nm": 45, "550 nm": 53, "633 nm": 57, "650 nm": 57}, "permittivity_at_633_nm": {"ε1": -4.5, "ε2": 18}, "dip_in_reflectance": {"wavelength_nm": 390, "reflectance_percent": 39}, "interband_ε2": {"0.5 eV": 60, "0.75 eV": 39, "1 eV": 27, "1.25 eV": 20, "1.5 eV": 19, "2 eV": 17, "3 eV": 9.7, "5 eV": 12}, "plasmonic_quality_−ε1/ε2_at_633_nm": 0.25, "colour_CIELAB": {"L*": 78, "a*": 1, "b*": 8, "C*": 9}, "sunlight_absorbed_by_an_opaque_piece_percent": 41, "daylight_through_a_10_nm_film_percent": 30, "width_of_hyperbolic_range_eV": 0.0, "absorption_of_a_small_sphere_in_water_um2_per_um3": {"400 to 700 nm": 20, "700 to 1350 nm": 6.3}, "mean_interband_ε2_from_800_to_2500_nm": 30}, "structure": {"cell": {"a": 5.366, "c": 12.899}, "sites": [["Sc", "6c", 0, 0, 0.3758], ["Au", "3a", 0, 0, 0], ["Al", "9d", 0.5, 0, 0.5]], "relaxed_in": "r²SCAN", "starting_structure": "a calculated one from the Alexandria database"}, "ground_state": {"method": "r²SCAN", "program": "dft", "energy_above_hull_meV_per_atom": 19, "magnetic_order": "ferromagnetic", "kind_of_order_is_decided_in_this_method": false}, "notes_on_the_results": {"notes": ["The free electrons' plasma energy is 4.82 eV (4.7 across c and 5.1 along c). The mean ε₁ first rises through zero at 2.89 eV, but with an ε₂ of 10 that is too damped to count as a plasmon. The lowest zero that is sharp, or has little loss, is the plasmon at 15.09 eV.", "Up to 8 eV, the mean ε₂ of the transitions between bands has a local peak of 13 at 4.5 eV. It is already over 1 at 0.3 eV, the lowest energy that is looked at, so no onset is given. A clear window, in which it stays under 1 just above the plasmon, is looked for only where the plasmon lies under 5 eV.", "At 633 nm, depending on the polarisation, it reflects 59% across c and 53% along c, a contrast of 6 points.", "The absorption of a small sphere of it in water has no strong, clear peak between 0.5 and 5 eV, but rises to 43 μm² per μm³ by 5 eV. The sphere's plasmon needs ε₁ near −3.5 and a small ε₂.", "The remaining notes are on the crystal's structure and ground state.", "The magnetic order is undecided, since the lowest states are too close to rank with confidence. DFT often gives a metal weak moments that the real one lacks, so this one's may not be real."]}, "run_times": {"this_property": ["r²SCAN single point with independent-particle optics (6 atoms, 1,024 k-points, 70 bands, k·p interpolation between the k-points, spin-polarised): 84 s on 4 vCPUs (AMD EPYC)."]}}